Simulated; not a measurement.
{"formula": "Rb2TlAs", "space_group": "P2_1/m", "property": "orbital make-up of the electronic states", "method": {"name": "r²SCAN+rVV10, with Löwdin's projections of the states", "program": "our DFT code", "known_error": "In our tests on 61 crystals, our DFT code and VASP agreed within 0.05 eV on a centre and 1 point on a share nine times in ten, but another choice of orbitals often changes a share by 10 to 60% of itself, and typically moves a centre by 0.1 eV, or by 0.3 for an early metal's d and 0.7 for a metal's p."}, "notes": ["Our DFT code projects the states on free atoms' orbitals, made orthogonal by Löwdin's method, and our own script averages over energy, so counts and shares are approximate.", "A shell's centre is the mean energy of the middle 80% of its filled states, over all its element's atoms, and its marks are the means around their 10% and 90% points. Its count includes its share of the bonds, so a formally empty shell has one too.", "Energies are from the valence-band top, and states are counted down to −17 eV. A shell may have gaps between its marks, so its centre is a mean and needn't be a level. Weight in a distant band can pull a mark far out, and the centre too.", "The shares of the highest filled and the lowest empty state are means over any states that are degenerate with them. Those within 0.3 eV can differ, since a flatter band nearby can outweigh that state.", "The rest of the states lies in shells that aren't named, such as most elements' outer s, or in no orbital, as between the atoms. Most metals' empty p shells aren't projected on, so their neighbours' counts and shares take in part of that weight.", "These states are calculated without spin–orbit coupling, which would split Rb 4p and Tl 6p.", "The remaining notes are on the crystal's structure and ground state.", "Without spin–orbit coupling, a narrow gap in r²SCAN+rVV10 of a compound of Sb, Te, Hg or Tl can be too wide as well as too narrow."], "structure": {"cell": {"a": 7.217, "b": 4.426, "c": 10.203, "beta": 108.54}, "sites": [["Rb", "2e", 0.2031, 0.25, 0.4183], ["Rb", "2e", 0.7427, 0.25, 0.9331], ["Tl", "2e", 0.6478, 0.25, 0.2761], ["As", "2e", 0.1522, 0.25, 0.7831]], "relaxed_in": "r²SCAN+rVV10", "starting_structure": "a calculated one from the Alexandria database"}, "values": {"filled_shells": {"Rb 4p": {"electrons_per_atom": 6.0, "centre_eV": -12.17, "lower_mark_eV": -12.3, "upper_mark_eV": -11.9}, "Tl 6s": {"electrons_per_atom": 1.7, "centre_eV": -5.79, "lower_mark_eV": -8.3, "upper_mark_eV": -3.3}, "Tl 6p": {"electrons_per_atom": 1.8, "centre_eV": null, "lower_mark_eV": null, "upper_mark_eV": -0.3}, "As 4s": {"electrons_per_atom": 1.7, "centre_eV": -9.38, "lower_mark_eV": -11.2, "upper_mark_eV": -6.6}, "As 4p": {"electrons_per_atom": 4.1, "centre_eV": -1.06, "lower_mark_eV": -3.7, "upper_mark_eV": -0.3}}, "shares_within_0.3_eV_of_the_valence_band_top_percent": {"As 4p": 56, "Tl 6p": 25, "Tl 6s": 5, "the rest": 13}, "shares_within_0.3_eV_of_the_conduction_band_bottom_percent": {"Tl 6p": 61, "As 4p": 10, "Tl 6s": 2, "As 4s": 2, "the rest": 25}, "shares_of_the_highest_filled_state_percent": {"As 4p": 64, "Tl 6p": 17, "Tl 6s": 10, "the rest": 9}, "shares_of_the_lowest_empty_state_percent": {"Tl 6p": 51, "As 4p": 5, "As 4s": 5, "Tl 6s": 1, "the rest": 38}}, "ground_state": {"method": "r²SCAN+rVV10", "program": "our DFT code", "energy_above_hull_meV_per_atom": 0, "magnetic_order": "none"}, "notes_on_the_results": {"notes": ["Part of Tl 6p lies far down, among the s bands, which pull its lower mark down to −9.7 eV, and can pull its centre too, which comes out at −1.90 eV, so neither is given as a value.", "The highest energy at which Rb 4p holds most of the states is −11.97 eV, and the next band begins 0.15 eV above that."]}, "run_times": {"this_property": ["Our DFT code, r²SCAN+rVV10 single point with density of states (8 atoms, 105 k-points, 624-point k-mesh for the density of states): 27 s on 16 vCPUs (Intel Xeon)."]}}